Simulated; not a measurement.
{"series": "Fluorite oxides with 4 Al on cation sites, 2 Ge on cation sites and 2 anion vacancies, in a cell of 32 formula units, stress-free", "what_changes": "the host", "about": "These values are gathered from the members' own records, and the series may have further members that aren't given here. A pair of members is compared in the methods that have both. The methods disagree on it if two put it in opposite orders, each by more than any stated margin, and it's otherwise too close to tell if one is within that margin. Signs are counted likewise. A percentage is null where the mean size is within the margin. Agreement between methods doesn't show that they're right.", "quantities": [{"quantity": "the monoclinic (P2₁/c) phase's energy over the polar phase's, in meV per formula unit", "methods_and_checks": ["DFT, from structures that the learned potential PET-MAD proposed. Each semilocal functional has its own relaxations, and any other method is a single point on those of r²SCAN+rVV10. The nearest checks against measurements follow, for r²SCAN+rVV10. The tetragonal phase's energy over the monoclinic's at 0 K, against the heats of that change in hot HfO2 and ZrO2: 28% too high on 2 values (mark 30%); the change is 98% off. This missed our marks. Whether the dopants with which one lab found a high remanent polarisation (Y, La, Sr, Ba, Nd, Sm and Er) favour polar over monoclinic HfO2, at 6.25%, more than those with a low one (Al, Ga, In, Mg, Co and Ni): 42 of 42 pairs go the right way. This met our marks. The order within either group wasn't tested. Which way HfO2's phases move with more Y, Sr, Ba, Mg or Ce, against experiment: 5 of 6 go the right way. This met our marks. The wrong one is Mg's."], "members": [{"member": "Hf0.5Zr0.5O2", "note": "The polar phase isn't kept in r²SCAN. Its own record lists a doubt. The cell that is listed as the polar phase is strongly distorted, and lies 25% of the way to the monoclinic phase.", "r²SCAN+rVV10": -63.5, "PBEsol": -76.1, "LDA": -70.6, "HSE06": -85.6}, {"member": "HfO2", "note": "Its own record lists a doubt. The cell that is listed as the polar phase is strongly distorted, and lies 34% of the way to the tetragonal phase.", "r²SCAN+rVV10": -66.3, "r²SCAN": -80.4, "PBEsol": -76.1, "LDA": -67.3, "HSE06": -90.6}, {"member": "ZrO2", "note": "Its own record lists a doubt. The cell that is listed as the polar phase is strongly distorted, and lies 25% of the way to the monoclinic phase.", "r²SCAN+rVV10": -74.9, "r²SCAN": -84.5, "PBEsol": -85.4, "LDA": -79.8, "HSE06": -97.6}], "agreement": {"margin": 2.0, "all methods": {"on_each_member's_sign": {"agree": 3, "disagree": 0}, "on_each_pair's_order": {"agree": 2, "disagree": 1}}, "PBEsol against r²SCAN+rVV10": {"on_each_member's_sign": {"agree": 3, "disagree": 0}, "on_each_pair's_order": {"agree": 2, "disagree": 0, "too_close_to_tell": 1}, "mean_difference": -11.0, "mean_absolute_difference_as_percent_of_the_mean_size": 16.1, "mean_absolute_difference_in_changes_between_members_as_percent_of_their_mean_size": 24.6}, "LDA against r²SCAN+rVV10": {"on_each_member's_sign": {"agree": 3, "disagree": 0}, "on_each_pair's_order": {"agree": 2, "disagree": 1}, "mean_difference": -4.33, "mean_absolute_difference_as_percent_of_the_mean_size": 6.4, "mean_absolute_difference_in_changes_between_members_as_percent_of_their_mean_size": 53.5}, "HSE06 against r²SCAN+rVV10": {"on_each_member's_sign": {"agree": 3, "disagree": 0}, "on_each_pair's_order": {"agree": 3, "disagree": 0}, "mean_difference": -23.0, "mean_absolute_difference_as_percent_of_the_mean_size": 33.8, "mean_absolute_difference_in_changes_between_members_as_percent_of_their_mean_size": 19.3}, "r²SCAN against r²SCAN+rVV10": {"on_each_member's_sign": {"agree": 2, "disagree": 0}, "on_each_pair's_order": {"agree": 1, "disagree": 0}, "mean_difference": -11.9, "mean_absolute_difference_as_percent_of_the_mean_size": 16.8, "mean_absolute_difference_in_changes_between_members_as_percent_of_their_mean_size": 52.3}}}, {"quantity": "the tetragonal (P4₂/nmc) phase's energy over the polar phase's, in meV per formula unit", "methods_and_checks": ["DFT, from structures that the learned potential PET-MAD proposed. Each semilocal functional has its own relaxations, and any other method is a single point on those of r²SCAN+rVV10. The nearest checks against measurements follow, for r²SCAN+rVV10. The tetragonal phase's energy over the monoclinic's at 0 K, against the heats of that change in hot HfO2 and ZrO2: 28% too high on 2 values (mark 30%); the change is 98% off. This missed our marks. Whether the dopants with which one lab found a high remanent polarisation (Y, La, Sr, Ba, Nd, Sm and Er) favour polar over monoclinic HfO2, at 6.25%, more than those with a low one (Al, Ga, In, Mg, Co and Ni): 42 of 42 pairs go the right way. This met our marks. The order within either group wasn't tested. Which way HfO2's phases move with more Y, Sr, Ba, Mg or Ce, against experiment: 5 of 6 go the right way. This met our marks. The wrong one is Mg's."], "members": [{"member": "Hf0.5Zr0.5O2", "note": "The polar phase isn't kept in r²SCAN. Its own record lists a doubt. The cell that is listed as the polar phase is strongly distorted, and lies 25% of the way to the monoclinic phase. The cell that is listed as tetragonal is so only on average. It has distorted with the cell's own period, and only 56% of the Hf and Zr that could have eight bonds keep them. An undistorted tetragonal phase would lie higher.", "r²SCAN+rVV10": -85.1, "PBEsol": -78.6, "LDA": -92.0, "HSE06": -80.9}, {"member": "HfO2", "note": "Its own record lists a doubt. The cell that is listed as the polar phase is strongly distorted, and lies 34% of the way to the tetragonal phase. The cell that is listed as tetragonal is so only on average. It has distorted with the cell's own period, and only 41% of the Hf and Zr that could have eight bonds keep them. An undistorted tetragonal phase would lie higher.", "r²SCAN+rVV10": -77.3, "r²SCAN": -75.8, "PBEsol": -70.8, "LDA": -78.5, "HSE06": -80.3}, {"member": "ZrO2", "note": "Its own record lists a doubt. The cell that is listed as the polar phase is strongly distorted, and lies 25% of the way to the monoclinic phase. The cell that is listed as tetragonal is so only on average. It has distorted with the cell's own period, and only 46% of the Hf and Zr that could have eight bonds keep them. An undistorted tetragonal phase would lie higher.", "r²SCAN+rVV10": -112.5, "r²SCAN": -106.3, "PBEsol": -103.2, "LDA": -119.4, "HSE06": -106.1}], "agreement": {"margin": 2.0, "all methods": {"on_each_member's_sign": {"agree": 3, "disagree": 0}, "on_each_pair's_order": {"agree": 2, "disagree": 0, "too_close_to_tell": 1}}, "PBEsol against r²SCAN+rVV10": {"on_each_member's_sign": {"agree": 3, "disagree": 0}, "on_each_pair's_order": {"agree": 3, "disagree": 0}, "mean_difference": 7.43, "mean_absolute_difference_as_percent_of_the_mean_size": 8.1, "mean_absolute_difference_in_changes_between_members_as_percent_of_their_mean_size": 8.0}, "LDA against r²SCAN+rVV10": {"on_each_member's_sign": {"agree": 3, "disagree": 0}, "on_each_pair's_order": {"agree": 3, "disagree": 0}, "mean_difference": -5.0, "mean_absolute_difference_as_percent_of_the_mean_size": 5.5, "mean_absolute_difference_in_changes_between_members_as_percent_of_their_mean_size": 16.2}, "HSE06 against r²SCAN+rVV10": {"on_each_member's_sign": {"agree": 3, "disagree": 0}, "on_each_pair's_order": {"agree": 2, "disagree": 0, "too_close_to_tell": 1}, "mean_difference": 2.53, "mean_absolute_difference_as_percent_of_the_mean_size": 4.9, "mean_absolute_difference_in_changes_between_members_as_percent_of_their_mean_size": 26.7}, "r²SCAN against r²SCAN+rVV10": {"on_each_member's_sign": {"agree": 2, "disagree": 0}, "on_each_pair's_order": {"agree": 1, "disagree": 0}, "mean_difference": 3.85, "mean_absolute_difference_as_percent_of_the_mean_size": 4.1, "mean_absolute_difference_in_changes_between_members_as_percent_of_their_mean_size": 13.4}}}, {"quantity": "the polar phase's gap, in eV", "methods_and_checks": ["DFT, from structures that the learned potential PET-MAD proposed. Each semilocal functional has its own relaxations, and any other method is a single point on those of r²SCAN+rVV10. The gap counts a defect's level. The nearest checks against measurements follow. The HSE06 gap, against a film of Hf0.5Zr0.5O2: 6% too high on 1 value (mark 10%). This met our marks."], "members": [{"member": "Hf0.5Zr0.5O2", "note": "The polar phase isn't kept in r²SCAN. Its own record lists a doubt. The cell that is listed as the polar phase is strongly distorted, and lies 25% of the way to the monoclinic phase.", "r²SCAN+rVV10": 4.14, "PBEsol": 3.51, "LDA": 3.52, "HSE06": 5.24}, {"member": "HfO2", "note": "Its own record lists a doubt. The cell that is listed as the polar phase is strongly distorted, and lies 34% of the way to the tetragonal phase.", "r²SCAN+rVV10": 4.2, "r²SCAN": 4.28, "PBEsol": 3.6, "LDA": 3.57, "HSE06": 5.38}, {"member": "ZrO2", "note": "Its own record lists a doubt. The cell that is listed as the polar phase is strongly distorted, and lies 25% of the way to the monoclinic phase.", "r²SCAN+rVV10": 4.15, "r²SCAN": 4.16, "PBEsol": 3.62, "LDA": 3.65, "HSE06": 5.24}], "agreement": {"margin": 0.03, "all methods": {"on_each_member's_sign": {"agree": 3, "disagree": 0}, "on_each_pair's_order": {"agree": 1, "disagree": 1, "too_close_to_tell": 1}}, "PBEsol against r²SCAN+rVV10": {"on_each_member's_sign": {"agree": 3, "disagree": 0}, "on_each_pair's_order": {"agree": 1, "disagree": 0, "too_close_to_tell": 2}, "mean_difference": -0.587, "mean_absolute_difference_as_percent_of_the_mean_size": 14.1, "mean_absolute_difference_in_changes_between_members_as_percent_of_their_mean_size": 166.7}, "LDA against r²SCAN+rVV10": {"on_each_member's_sign": {"agree": 3, "disagree": 0}, "on_each_pair's_order": {"agree": 1, "disagree": 1, "too_close_to_tell": 1}, "mean_difference": -0.583, "mean_absolute_difference_as_percent_of_the_mean_size": 14.0, "mean_absolute_difference_in_changes_between_members_as_percent_of_their_mean_size": 216.7}, "HSE06 against r²SCAN+rVV10": {"on_each_member's_sign": {"agree": 3, "disagree": 0}, "on_each_pair's_order": {"agree": 2, "disagree": 0, "too_close_to_tell": 1}, "mean_difference": 1.12, "mean_absolute_difference_as_percent_of_the_mean_size": 27.0, "mean_absolute_difference_in_changes_between_members_as_percent_of_their_mean_size": 150.0}, "r²SCAN against r²SCAN+rVV10": {"on_each_member's_sign": {"agree": 2, "disagree": 0}, "on_each_pair's_order": {"agree": 1, "disagree": 0}, "mean_difference": 0.045, "mean_absolute_difference_as_percent_of_the_mean_size": 1.1, "mean_absolute_difference_in_changes_between_members_as_percent_of_their_mean_size": 140.0}}}, {"quantity": "the barrier on the lowest free path found, in meV per formula unit", "methods_and_checks": ["DFT, from structures that the learned potential PET-MAD proposed. Each semilocal functional has its own relaxations, and any other method is a single point on those of r²SCAN+rVV10. A barrier is its top over the starting state, so it leaves out the larger climb from any lower structure on the way. On a free path the rows of atoms needn't reverse in step, so its barrier depends on the cell's size. The main method is r²SCAN+rVV10. The other methods have only the saddle that is highest in the main one. Barriers have no measured values. The nearest checks against measurements follow, for r²SCAN+rVV10. The steepest slope of a uniform reversal's energy against its polarisation, on the route where it's least, against the coercive fields along c of (111) HfO2 films with Ce, Y or Zr: 7.7 times as large on 5 values (mark 50%). This missed our marks. Films switch by nuclei and moving walls."], "members": [{"member": "Hf0.5Zr0.5O2", "note": "The polar phase isn't kept in r²SCAN. Not every route had a reversed state to search towards. Its own record lists a doubt. The cell that is listed as the polar phase is strongly distorted, and lies 25% of the way to the monoclinic phase. In PBEsol and LDA no saddle was found near the free path's top, so it has no value there. In PET-MAD the free path passes through a structure 13 meV per formula unit below both polar states. The barrier that is given counts from the start, and the climb out of that structure is larger. On the free path HSE06 has only a point at the r²SCAN+rVV10 top, and is much lower there. Its own top may lie elsewhere on that path and be higher.", "HSE06": 3.0}, {"member": "HfO2", "note": "Not every route had a reversed state to search towards. Its own record lists a doubt. The cell that is listed as the polar phase is strongly distorted, and lies 34% of the way to the tetragonal phase.", "r²SCAN+rVV10": 26.6, "r²SCAN": 24.3, "PBEsol": 24.0, "LDA": 25.4, "HSE06": 23.1}, {"member": "ZrO2", "note": "No value, for a reason that its own record gives."}]}]}